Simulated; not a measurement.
{"formula": "Hf3ZrO8", "space_group": "P-1", "property": "surface energy and band edges", "of": {"face": "(1 1 -2)", "termination": "2 O, with 2 O at 0.38 Å and 2 O at 0.58 Å beneath it as cut"}, "method": {"name": "r²SCAN on a slab, with HSE06 for the band edges that are marked so", "program": "dft", "known_error": "In our tests on ten faces, ionisation energies were on average 0.4 eV off in HSE06 and 0.8 in r²SCAN, and up to 1.1 and 1.7 too low (MgO), and seven faces' affinities 0.3 and 0.4 eV off on average, and up to 0.9 and 1.2; the surface energy is untested."}, "notes": ["The band edges are the crystal's own, and leave out the face's states in the gap.", "The cut breaks 11.3 Hf–O (2.04 to 2.24 Å) and 2.3 Zr–O (2.18 Å) bonds per nm², for the two new faces together.", "The slab is bare and stoichiometric. A learned potential (PET-OMat) chose its cut and starting positions, from which r²SCAN relaxed it, with its middle held. A reconstruction may have been missed.", "The values leave out spin–orbit coupling.", "The remaining notes are on the crystal's structure and ground state.", "The gap in r²SCAN is typically 20 to 30% too narrow, by our tests."], "values": {"surface_energy_J_per_m2": 1.23, "ionisation_energy_eV": 7.18, "electron_affinity_eV": 2.75, "ionisation_energy_hse06_eV": 7.89, "electron_affinity_hse06_eV": 2.38, "gap_at_face_eV": 4.1, "filled_surface_states_above_valence_top_eV": 0.33, "tensile_surface_stress_averaged_over_directions_N_per_m": 3.3, "outer_atoms_move_out_from_slab_middle_A": {"O": 0.0}}, "structure": {"cell": {"a": 5.124, "b": 5.304, "c": 10.385, "alpha": 89.94, "beta": 89.92, "gamma": 80.54}, "sites": [["Hf", "2i", 0.2232, 0.2082, 0.4791], ["Hf", "2i", 0.2236, 0.2084, 0.9794], ["Hf", "2i", 0.2244, 0.7089, 0.7712], ["Zr", "2i", 0.224, 0.7088, 0.2711], ["O", "2i", 0.0497, 0.9791, 0.1281], ["O", "2i", 0.0504, 0.4769, 0.1206], ["O", "2i", 0.0526, 0.9777, 0.6284], ["O", "2i", 0.0536, 0.4797, 0.6207], ["O", "2i", 0.4289, 0.3458, 0.8335], ["O", "2i", 0.4303, 0.342, 0.3333], ["O", "2i", 0.4306, 0.844, 0.4175], ["O", "2i", 0.4314, 0.8451, 0.9164]], "relaxed_in": "r²SCAN", "starting_structure": "an ordered model of a disordered alloy, made by putting other elements into a structure from the Materials Project or the Crystallography Open Database and relaxing it with the learned potential PET-OMat", "slab": {"atoms": 144, "thickness_A": 18.9, "surface_cell": {"a": 6.74, "b": 13.09, "gamma": 88.8}}}, "ground_state": {"method": "r²SCAN", "program": "dft", "energy_above_hull_meV_per_atom": 0, "magnetic_order": "none"}, "run_times": {"this_property": ["The learned potential PET-OMat, first guess at the structure, which DFT may not use (24 atoms): 13 s on 4 vCPUs (AMD EPYC).", "The learned potential PET-OMat, screening and relaxations of candidate slabs, 4 runs: from 62 s (at most 128 atoms, 1 face) to 5.4 min (at most 128 atoms, 19 faces) on 16 vCPUs, summing to 11 min.", "r²SCAN relaxation in a fixed cell, 6 runs (cell with vacuum): from 44 s (72 atoms, 8 k-points, 6 steps) to 2.9 min (120 atoms, 8 k-points, 8 steps) on 16 vCPUs (AMD EPYC), summing to 9.7 min.", "r²SCAN single point, 12 runs: from 9 s (24 atoms, 56 k-points) to 78 s (120 atoms, 8 k-points, cell with vacuum) on 16 vCPUs (AMD EPYC), summing to 6.9 min.", "r²SCAN single point with band energies, 3 runs (cell with vacuum): from 2.6 min (120 atoms, 8 k-points, bands at 22 k-points) to 2.9 min (144 atoms, 6 k-points, bands at 17 k-points) on 16 vCPUs (AMD EPYC), summing to 8.2 min.", "r²SCAN single point with band energies, 2 runs (24 atoms, bands at 1 k-point): 13 s (18 k-points) and 16 s (24 k-points) on 4 vCPUs (AMD EPYC).", "HSE06 single point with band energies (24 atoms, 18 k-points, bands at 2 k-points): 26 s on 16 vCPUs (AMD EPYC).", "HSE06 single point (96 atoms, 2 k-points, cell with vacuum): 68 min on 32 vCPUs (AMD EPYC).", "HSE06 single point, 2 runs (72 atoms, 3 k-points, cell with vacuum): 94 min to 1.7 h each on 16 vCPUs (AMD EPYC).", "Together these used 98 vCPU-hours.", "These runs were for 3 cuts of its faces together."]}}